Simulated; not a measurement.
{"formula": "Fe5Ga3Sn2", "space_group": "Cmcm", "property": "Bader charges", "method": {"name": "r²SCAN, with Bader's analysis of the density", "program": "our DFT code", "known_error": "In our tests on over 100 crystals, our DFT code's and VASP's mean charges of an element differed by 0.01 e in the median, and by about 0.3 e at most, in perchlorates, where our DFT code's match a calculation with all the electrons."}, "notes": ["Sites are numbered by element in the order of the structure's list, and are given only where an element's atoms differ by 0.05 e or more.", "A Bader charge is not an oxidation state: in a salt it's usually smaller, and in an alloy it also counts how the atoms share the space.", "Our own script averages the atoms' charges, and gives any maximum of the density on a bond between two like atoms of a non-metal or metalloid to those atoms.", "Electrons between the atoms, as in an electride, count as an atom's unless the density has a maximum there.", "The values leave out spin–orbit coupling.", "The remaining notes are on the crystal's structure and ground state.", "r²SCAN puts the magnetic metals Cr, Fe and Co too low in energy beside many of their compounds, so one that has been made can seem unstable, most of all where that element is among its competing phases. r²SCAN puts grey tin, the reference for Sn, about 0.1 eV per atom too far below white tin, the metal (against the real difference in Mehl et al., arXiv:2010.07168). So a metal's formation energy can be about 0.1 eV too high for each Sn atom, as our fit to measured intermetallics also finds, with a wide scatter. That changes its energy above the hull only where elemental Sn is a competing phase.", "r²SCAN can give a metal moments that are too large, or that the real one lacks, and can choose the wrong order."], "structure": {"cell": {"a": 4.272, "b": 12.215, "c": 11.739}, "sites": [["Fe", "4c", 0, 0.3354, 0.25], ["Fe", "8f", 0, 0.1523, 0.1324], ["Fe", "8f", 0, 0.4754, 0.6112], ["Ga", "4a", 0, 0, 0], ["Ga", "8f", 0, 0.3224, 0.0245], ["Sn", "4c", 0, 0.7084, 0.25], ["Sn", "4c", 0, 0.9629, 0.25]], "relaxed_in": "r²SCAN", "starting_structure": "a guess, made by putting other elements into another crystal's structure, and relaxing or resizing it with learned potentials"}, "values": {"mean_charges_e": {"Fe": 0.0, "Ga": 0.01, "Sn": 0.0}, "charges_of_unlike_sites_e": {"Fe1": 0.03, "Fe2": -0.04, "Fe3": 0.01, "Sn1": 0.04, "Sn2": -0.04}, "mean_basin_volumes_Å3": {"Fe": 13.0, "Ga": 16.1, "Sn": 20.1}}, "ground_state": {"method": "r²SCAN", "program": "our DFT code", "energy_above_hull_meV_per_atom": 130, "magnetic_order": "ferromagnetic"}, "run_times": {"this_property": ["Our DFT code, r²SCAN single point with Bader charges (20 atoms, 288 k-points, spin-polarised): 1.8 min on 16 vCPUs (AMD EPYC)."]}}